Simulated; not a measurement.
{"formula": "Zr2CuIn", "space_group": "P4/mmm", "property": "orbital make-up of the electronic states", "method": {"name": "r²SCAN, with Löwdin's projections of the states", "program": "our DFT code", "known_error": "In our tests on 61 crystals, our DFT code and VASP agreed within 0.05 eV on a centre and 1 point on a share nine times in ten, but another choice of orbitals often changes a share by 10 to 60% of itself, and typically moves a centre by 0.1 eV, or by 0.3 for an early metal's d and 0.7 for a metal's p."}, "notes": ["Our DFT code projects the states on free atoms' orbitals, made orthogonal by Löwdin's method, and our own script averages over energy, so counts and shares are approximate.", "A shell's centre is the mean energy of the middle 80% of its filled states, over all its element's atoms, and its marks are the means around their 10% and 90% points. Its count includes its share of the bonds, so a formally empty shell has one too.", "Energies are from the Fermi level, and states are counted down to −12 eV, or −17 for Zr 4d, In 5s and In 5p. A shell may have gaps between its marks, so its centre is a mean and needn't be a level. Weight in a distant band can pull a mark far out, and the centre too.", "Densities of states are of both spins, and are converged to about 5%, except beside narrow peaks and in dips. Those at the Fermi level are averaged over about 0.1 eV, so beside a steep edge they take in its tail.", "The rest of the states lies in shells that aren't named, such as most elements' outer s, or in no orbital, as between the atoms. Most metals' empty p shells aren't projected on, so their neighbours' counts and shares take in part of that weight.", "These states are calculated without spin–orbit coupling, which would split In 5p."], "structure": {"cell": {"a": 3.123, "c": 7.991}, "sites": [["Zr", "2g", 0, 0, 0.2225], ["Cu", "1c", 0.5, 0.5, 0], ["In", "1d", 0.5, 0.5, 0.5]], "relaxed_in": "r²SCAN", "starting_structure": "a calculated one from the Alexandria database"}, "values": {"filled_shells": {"Zr 4d": {"electrons_per_atom": 3.2, "centre_eV": -1.72, "lower_mark_eV": -4.4, "upper_mark_eV": -0.3}, "Cu 3d": {"electrons_per_atom": 9.6, "centre_eV": -3.36, "lower_mark_eV": -3.8, "upper_mark_eV": -2.5}, "In 5s": {"electrons_per_atom": 1.1, "centre_eV": -6.16, "lower_mark_eV": -8.4, "upper_mark_eV": -3.0}, "In 5p": {"electrons_per_atom": 2.3, "centre_eV": -2.8, "lower_mark_eV": -6.6, "upper_mark_eV": -0.8}}, "states_at_the_fermi_level_per_eV_per_atom": 0.58, "mean_states_per_eV_per_atom_in_ranges_from_the_fermi_level": {"−1.5 to 0 eV": 0.8, "−0.3 to 0 eV": 0.64, "0 to 0.3 eV": 0.68, "0 to 1.5 eV": 0.63}, "shares_at_the_fermi_level_percent": {"Zr 4d": 80, "In 5p": 6, "Cu 3d": 5, "the rest": 9}, "states_at_the_fermi_level_per_eV_per_atom_of_its_element": {"Zr 4d": 0.94, "Cu 3d": 0.11, "In 5s": 0.008, "In 5p": 0.13}}, "ground_state": {"method": "r²SCAN", "program": "our DFT code", "energy_above_hull_meV_per_atom": 86, "magnetic_order": "none"}, "notes_on_the_results": {"notes": ["Within 1.5 eV of the Fermi level the density of states, per eV and atom and averaged over about 0.1 eV, is highest (1.18) at −0.50 eV. It stays above half of that from −1.18 to −0.03 eV. Within 1.5 eV of the Fermi level it is lowest (0.39) at +1.15 eV."]}, "run_times": {"this_property": ["Our DFT code, r²SCAN single point with density of states (4 atoms, 605 k-points, 3,969-point k-mesh for the density of states): 31 s on 4 vCPUs (Intel Xeon)."]}}